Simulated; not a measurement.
{"formula": "NaBeB3O6", "space_group": "Pna2_1", "property": "Seebeck coefficient against doping and temperature", "of": {"carriers": "electrons"}, "method": {"name": "Boltzmann equation at a constant relaxation time, on HSE06's bands with spin–orbit coupling, as our own script fitted them to its levels and r²SCAN's", "program": "The DFT code and BoltzTraP2 26.3.1", "known_error": "In our only tests with gaps over 1 eV in r²SCAN, on three oxides and TiCoSb, whose gaps reach 2.2 eV, it fell short of all 14 measured coefficients, typically by a third."}, "notes": ["BoltzTraP2 interpolated the bands from 135 k-points that symmetry leaves distinct, and misses further points near the edges by about 3 meV.", "Each mass is that of one parabolic band with as many electrons and the same conductivity or Seebeck coefficient.", "The values without an axis are for grains of all orientations side by side.", "While one sign of carrier conducts, the coefficient depends on how the relaxation time changes with energy, and not on its length. The second set of values has scattering in proportion to the density of states, which in doped crystals missed measurements by more, nearly always falling short, and sometimes had the wrong sign.", "The highest power factor is sought among the dopings of 10¹⁷ to 10²¹ per cm³ that give the coefficient the carriers' own sign, and leave the Fermi level within 0.5 eV of the gap.", "Doping only moves the Fermi level in the static crystal's bands, which is crude at 10²¹ per cm³. Phonon drag and polarons are left out, and whether the crystal can be so doped or so heated isn't calculated.", "The remaining notes are on the crystal's structure and ground state.", "The gap in r²SCAN is typically 20 to 30% too narrow, by our tests."], "caution": "Some of these results are doubtful; see the notes after them.", "structure": {"cell": {"a": 9.2, "b": 11.881, "c": 4.335}, "sites": [["Na", "4a", 0.1744, 0.1121, 0], ["Be", "4a", 0.0911, 0.5436, 0.0622], ["B", "4a", 0.0683, 0.7574, 0.1091], ["B", "4a", 0.083, 0.3356, 0.2274], ["B", "4a", 0.2222, 0.8976, 0.3869], ["O", "4a", 0.029, 0.2392, 0.3617], ["O", "4a", 0.0382, 0.4409, 0.2978], ["O", "4a", 0.1039, 0.8651, 0.2105], ["O", "4a", 0.1134, 0.6612, 0.2321], ["O", "4a", 0.1948, 0.3131, 0.0238], ["O", "4a", 0.2442, 0.506, 0.9164]], "relaxed_in": "r²SCAN", "starting_structure": "a measured one from the Crystallography Open Database"}, "values": {"net_doping_per_cm3": [1e+18, 1e+19, 1e+20, 1e+21], "seebeck_coefficient_microvolt_per_K": {"300 K": [-433, -240, -82, null], "600 K": [-522, -325, -143, null], "900 K": [-573, -375, -187, null]}, "seebeck_coefficient_with_scattering_by_density_of_states_microvolt_per_K": {"300 K": [-382, -196, -57, null], "600 K": [-475, -280, -107, null], "900 K": [-525, -329, -144, null]}, "seebeck_coefficient_by_axis_microvolt_per_K": {"a": {"300 K": [-432, -240, -81, null], "600 K": [-520, -324, -142, null], "900 K": [-572, -374, -186, null]}, "b": {"300 K": [-432, -240, -83, null], "600 K": [-522, -326, -144, null], "900 K": [-571, -374, -183, null]}, "c": {"300 K": [-434, -241, -82, null], "600 K": [-522, -326, -144, null], "900 K": [-575, -378, -190, null]}}, "conductivity_over_relaxation_time_1e18_per_ohm_m_s": {"300 K": [0.045, 0.45, 4.5, null], "600 K": [0.045, 0.45, 4.4, null], "900 K": [0.044, 0.44, 4.3, null]}, "conductivity_over_relaxation_time_by_axis_1e18_per_ohm_m_s": {"a": {"300 K": [0.048, 0.48, 4.7, null], "600 K": [0.047, 0.47, 4.6, null], "900 K": [0.046, 0.46, 4.5, null]}, "b": {"300 K": [0.038, 0.38, 3.8, null], "600 K": [0.038, 0.38, 3.8, null], "900 K": [0.037, 0.37, 3.6, null]}, "c": {"300 K": [0.05, 0.5, 5.0, null], "600 K": [0.05, 0.5, 5.0, null], "900 K": [0.049, 0.49, 4.9, null]}}, "fermi_level_above_the_conduction_band_bottom_eV": {"300 K": [-0.06, 0.0, 0.12, null], "600 K": [-0.18, -0.06, 0.1, null], "900 K": [-0.32, -0.14, 0.07, null]}, "conductivity_mass_in_electron_masses": {"300 K": [0.62, 0.62, 0.62, null], "600 K": [0.63, 0.63, 0.63, null], "900 K": [0.64, 0.64, 0.65, null]}, "seebeck_mass_in_electron_masses": {"300 K": [0.62, 0.63, 0.62, null], "600 K": [0.62, 0.62, 0.62, null], "900 K": [0.62, 0.62, 0.61, null]}, "highest_power_factor_over_relaxation_time_1e10_W_per_m_K2_s": {"300 K": 3.4, "600 K": 9.2, "900 K": 16}, "doping_at_that_power_factor_per_cm3": {"300 K": 4e+19, "600 K": 1e+20, "900 K": 2e+20}, "seebeck_coefficient_at_that_power_factor_microvolt_per_K": {"300 K": -132, "600 K": -136, "900 K": -142}, "gap_of_these_bands_eV": 7.18}, "ground_state": {"method": "r²SCAN", "program": "dft", "energy_above_hull_meV_per_atom": 9, "magnetic_order": "none"}, "notes_on_the_results": {"notes": ["The bands are r²SCAN's, corrected by a fit to HSE06's own levels at 36 k-points. Near the edges the fit misses a point that is left out of it by about 7 meV, on average.", "The bands have a gap of 7.18 eV, against a gap of 6.06 eV in r²SCAN with spin–orbit coupling.", "Within 0.3 eV of their bottom, the conduction bands have minima at Γ (one valley). Near the valence band's top the fit misses one of HSE06's own levels by 26 meV.", "A null Seebeck coefficient at one doping is where the Fermi level would lie over 0.5 eV beyond the gap, which wasn't calculated."]}, "run_times": {"this_property": ["r²SCAN+SOC single point with band energies, 7 runs (44 atoms, 24 k-points): from 49 s (bands at 6 k-points) to 2.6 min (bands at 38 k-points) on 16 vCPUs (Intel Xeon), summing to 12 min.", "Gaussian-process model of a hybrid's correction to the bands, 3 runs: 1 s each on 4 vCPUs (AMD EPYC), summing to 3 s.", "HSE06+SOC single point with band energies, 4 runs (44 atoms, 8 k-points, light settings): from 3.9 min (bands at 6 k-points) to 7.0 min (bands at 9 k-points) on 32 vCPUs (Intel Xeon), summing to 22 min.", "BoltzTraP2, band interpolation and Boltzmann transport (44 atoms, 54 bands, 135 irreducible k-points): 7 s on 4 vCPUs (AMD EPYC).", "BoltzTraP2, band interpolation and search for valleys (44 atoms, 54 bands, 135 irreducible k-points): 3 s on 4 vCPUs (AMD EPYC).", "Together these used 15 vCPU-hours."]}}